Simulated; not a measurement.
{"formula": "U2W2C3", "space_group": "C2/m", "property": "plasma frequency and Fermi velocity", "method": {"name": "r²SCAN", "program": "The DFT code and BoltzTraP2 26.3.1", "known_error": "In our tests on 28 metals, its plasma frequencies missed the measured ones by 13% in the median and were mostly too high, most of all in the magnets Fe and FeSn, at 1.7 and 2.6 times the measured."}, "notes": ["BoltzTraP2 interpolated the bands from 2038 irreducible k-points. The sums over the Fermi surface are at 300 K, without spin–orbit coupling. The plasma frequency is Drude's, unscreened. All electrons are taken to have one mean free path λ, which isn't calculated. Correlations that make electrons heavier are left out.", "In reality an actinide's 5f bands are much changed by spin–orbit coupling and by correlation, which are left out, so these figures are only a rough guide wherever those bands reach the Fermi level.", "These are the figures of the magnetic order that is given, and can change much with that order.", "The remaining notes are on the crystal's structure and ground state.", "A partly filled 5f shell has several states in r²SCAN, and a calculation can end in one that is up to 0.1 eV per atom above the lowest, with another gap and another ranking of the magnetic orders. In our tests, r²SCAN's volumes for metals with moments on uranium ran from 4% too small to 7% too large. In our tests against measurement, r²SCAN bound uranium's carbides too weakly, by 0.05 to 0.3 eV per atom, and most where they have least carbon.", "DFT can miss strong correlation in the 5f bands of uranium, so the real states at the Fermi level may be quite different.", "r²SCAN can give a metal moments that are too large, or that the real one lacks, and can choose the wrong order."], "caution": "The crystal's structure or ground state is in some doubt; see the notes after the results.", "values": {"plasma_frequency_eV": 1.96, "rms_fermi_velocity_1e5_m_per_s": 1.6, "resistivity_times_mean_free_path_1e-16_ohm_m2": 22.4, "lowest_plasma_frequency_eV": 1.6, "highest_plasma_frequency_eV": 2.14, "resistivity_times_mean_free_path_along_best_axis_1e-16_ohm_m2": 19.2, "resistivity_times_mean_free_path_along_worst_axis_1e-16_ohm_m2": 32.9}, "structure": {"cell": {"a": 11.402, "b": 3.228, "c": 5.637, "beta": 104.27}, "sites": [["U", "4i", 0.397, 0, 0.663], ["W", "4i", 0.1553, 0, 0.8777], ["C", "2a", 0, 0, 0], ["C", "4i", 0.2567, 0, 0.2588]], "relaxed_in": "r²SCAN", "starting_structure": "a calculated one from the Materials Project"}, "ground_state": {"method": "r²SCAN", "program": "dft", "energy_above_hull_meV_per_atom": 129, "magnetic_order": "antiferromagnetic"}, "notes_on_the_results": {"notes": ["The plasma frequency is 2.14 eV at 8° from c, 2.09 along b and 1.60 at 8° from the normal to the bc plane, with a root mean square of 1.96. On their own k-mesh, these sums have 0.82 states per eV and atom at the Fermi level.", "The resistivity times λ is 19.2 × 10⁻¹⁶ Ω m² at 2° from c, 19.4 along b and 32.9 at 2° from the normal to the bc plane, with a harmonic mean of 22.4.", "The remaining notes are on the crystal's structure and ground state.", "The ground state's moments on uranium are the spins alone, without the orbital moments that spin–orbit coupling brings. The real moments on uranium, and their order, may be quite different, and in many such metals they vanish."]}, "run_times": {"this_property": ["r²SCAN single point with band energies, 11 runs (14 atoms, 486 k-points, spin-polarised): from 77 s (bands at 108 k-points) to 2.7 min (bands at 372 k-points) on 16 vCPUs (AMD EPYC), summing to 21 min.", "BoltzTraP2, band interpolation and Boltzmann transport, 4 runs (14 atoms, 22 bands): from 5 s (108 irreducible k-points) to 22 s (2,038 irreducible k-points) on 4 vCPUs (AMD EPYC), summing to 41 s.", "Together these used 5.6 vCPU-hours."]}}